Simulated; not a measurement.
{"formula": "CrNiGe", "space_group": "P-62m", "property": "electric field gradients and quadrupole couplings", "method": {"name": "r²SCAN", "program": "our DFT code", "known_error": "In our tests on 74 crystals, none a known magnet or with a U, 83 quadrupole couplings lay typically 10% from the measured ones, but small ones can be far off, and in four salts with nearly degenerate d orbitals Fe's Mössbauer splittings were mostly 1.6 to 3 times too large."}, "notes": ["The gradients are for atoms at rest. Vzz is the tensor's principal value of largest size. A coupling is the size of eQVzz/h, for the isotope's tabulated quadrupole moment Q (Stone, IAEA, INDC(NDS)-0833, 2021). A site's number counts its element's sites in the structure's order.", "The gradient at Ni is less sure than the known error says. In our repeats of gradients over 0.3 × 10²¹ V/m² that passed our other checks, our DFT code's and VASP's sizes differed by over a quarter at 17 of 48 sites of Ni and 12 of 44 of Ir, against 4% of all others.", "The remaining notes are on the crystal's structure and ground state.", "r²SCAN can give a metal moments that are too large, or that the real one lacks, and can choose the wrong order.", "r²SCAN's large moments on Cr made several metals' volumes over 5% too large in our tests."], "caution": "Some of these results are doubtful; see the notes after them.", "values": {"sites": {"Cr": {"Vzz_1e21_V_per_m2": -0.66, "asymmetry": 0.15, "Vzz_axis": "at right angles to c", "isotope": "53Cr", "quadrupole_coupling_size_MHz": 2.38, "highest_NQR_line_MHz": 1.19}, "Ni": {"Vzz_1e21_V_per_m2": -1.4, "asymmetry": 0.92, "isotope": "61Ni", "quadrupole_coupling_size_MHz": 5.48, "highest_NQR_line_MHz": 3.1}, "Ge1": {"Vzz_1e21_V_per_m2": -5.76, "asymmetry": 0.09, "isotope": "73Ge", "quadrupole_coupling_size_MHz": 27.3, "highest_NQR_line_MHz": 4.54}, "Ge2": {"Vzz_1e21_V_per_m2": -2.95, "asymmetry": 0.54, "isotope": "73Ge", "quadrupole_coupling_size_MHz": 14.0, "highest_NQR_line_MHz": 2.27}}}, "structure": {"cell": {"a": 6.103, "c": 3.724}, "sites": [["Cr", "3f", 0.423, 0, 0], ["Ni", "3g", 0.7554, 0, 0.5], ["Ge", "1a", 0, 0, 0], ["Ge", "2d", "1/3", "2/3", 0.5]], "relaxed_in": "r²SCAN", "starting_structure": "a calculated one from the Open Quantum Materials Database"}, "ground_state": {"method": "r²SCAN", "program": "our DFT code", "energy_above_hull_meV_per_atom": 0, "magnetic_order": "antiferromagnetic"}, "notes_on_the_results": {"notes": ["Among the atoms of Cr, Vzz lies along 3 different directions.", "By Löwdin's projections, Cr's d orbitals hold 5.05 electrons, and dxy + dx²−y² − (dxz + dyz)/2 − dz² is −0.03, with z along the axis of Vzz. These counts move charge from anions to cations, so they compare only between sites with like neighbours, and to about 0.03 electron. A positive imbalance makes Vzz more positive, but uneven p orbitals, which aren't counted, often outweigh it.", "At Ni, Ge1 and Ge2, a coarser mesh of k-points may change the gradient by up to a quarter, or by 0.04 × 10²¹ V/m² where it is small.", "The gradients are those of the magnetic state, whose order, uneven filling of the orbitals or slight distortion can give a site a gradient or an asymmetry that the structure's symmetry forbids. Where it makes a site's atoms differ, the largest is given. Vzz runs from −0.66 to +0.65 at Cr, from −1.40 to +0.51 at Ni and from −2.95 to +2.57 at Ge2. An NQR line leaves out the hyperfine field of that order, which would split it.", "Where the asymmetry is near 1, Vzz's sign and axis say little.", "The remaining notes are on the crystal's structure and ground state.", "A non-collinear magnetic order, of which none was calculated, is likely to be lower.", "In its magnetic order, a distortion strains the crystal by up to 0.7% and shifts atoms by up to 0.06 Å, which is averaged out in the structure that is given."]}, "run_times": {"this_property": ["Our DFT code, r²SCAN single point with electric field gradients, 2 runs (18 atoms, spin-polarised): 2.7 min (360 k-points) and 4.3 min (756 k-points) on 16 vCPUs (AMD EPYC).", "Our DFT code, r²SCAN single point (18 atoms, 416 k-points, spin-polarised): 3.5 min on 16 vCPUs (AMD EPYC).", "Together these used 2.8 vCPU-hours."]}}